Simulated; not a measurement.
{"material": "amorphous Bi₆₁Ta₃₉ oxide", "nominal_atomic_percent": {"Bi": 21.11, "O": 65.4, "Ta": 13.49}, "how_its_cells_were_made": "The learned potential PET-MAD-S 1.6 cooled 6 melts of about 99 atoms (starting temperature 4200 to 4500 K) at 92 to 98 K/ps, with its pressure corrected to DFT's, to 45% of their starting temperature, and then to 300 K in a few ps. VASP, in r²SCAN+rVV10 without spin, then relaxed each glass's atoms and volume at 0 K. Springs kept the hot anions from pairing. So fast a quench leaves more disorder than a real glass has, and the composition may really crystallise or unmix.", "cell": "Number 4 of 6. One cell's values scatter about the glass's.", "atoms_in_the_cell": {"Bi": 21, "O": 64, "Ta": 13}, "structure": {"method": "A learned potential's quench, last relaxed in r²SCAN+rVV10 by our DFT code.", "cubic_cell_side_angstrom": 11.465, "positions_angstrom": {"Bi": [[0.01, 2.84, 10.15], [8.86, 7.88, 2.65], [2.18, 2.69, 7.03], [6.0, 7.02, 0.26], [8.73, 1.78, 2.31], [5.78, 4.89, 8.22], [5.29, 8.53, 8.28], [2.38, 9.93, 6.12], [11.19, 10.98, 0.28], [5.95, 1.52, 10.33], [0.1, 4.59, 4.57], [8.25, 10.44, 9.24], [2.72, 8.38, 10.58], [3.08, 7.07, 2.88], [2.51, 5.01, 9.96], [8.19, 4.7, 11.17], [5.9, 9.03, 4.45], [0.3, 7.48, 7.72], [2.01, 2.45, 1.44], [11.0, 0.21, 7.58], [0.32, 6.37, 1.04]], "O": [[7.39, 6.35, 9.89], [9.97, 6.0, 3.94], [1.33, 5.78, 2.82], [8.05, 6.35, 1.07], [4.65, 5.59, 2.01], [3.92, 9.2, 0.91], [10.35, 2.64, 3.35], [7.42, 8.36, 8.1], [8.06, 2.55, 6.32], [6.8, 9.1, 10.98], [7.44, 3.35, 1.63], [2.59, 0.41, 1.77], [5.18, 6.78, 7.07], [5.96, 0.02, 1.67], [7.55, 3.36, 8.98], [2.16, 2.19, 10.59], [7.51, 1.67, 3.98], [3.35, 0.83, 6.27], [1.41, 6.81, 9.52], [1.55, 2.28, 3.62], [1.18, 3.92, 8.68], [9.79, 0.6, 5.0], [4.4, 7.13, 10.05], [7.7, 7.37, 4.43], [4.25, 1.71, 8.67], [0.01, 1.59, 0.66], [2.29, 6.86, 0.56], [1.63, 10.81, 10.63], [7.67, 5.46, 7.16], [7.46, 4.59, 4.63], [9.62, 5.16, 8.83], [11.29, 11.37, 2.74], [10.33, 11.39, 9.65], [7.42, 10.42, 4.7], [10.06, 7.94, 9.18], [5.39, 3.77, 6.45], [10.22, 8.94, 4.15], [5.17, 10.01, 6.54], [5.31, 3.24, 3.57], [4.28, 0.24, 11.05], [2.71, 7.84, 7.14], [0.67, 9.59, 7.47], [9.46, 7.16, 6.67], [3.45, 4.93, 7.84], [0.37, 2.15, 5.94], [4.36, 2.77, 0.99], [0.48, 8.77, 1.82], [6.09, 1.13, 6.01], [9.9, 4.54, 6.11], [6.29, 0.07, 8.77], [1.73, 8.59, 4.38], [0.88, 11.03, 4.93], [3.52, 10.69, 8.48], [4.3, 10.24, 3.48], [0.75, 4.53, 11.42], [9.02, 10.05, 1.38], [10.17, 2.34, 8.15], [3.86, 6.21, 4.68], [6.08, 4.71, 11.42], [6.78, 8.87, 2.31], [1.43, 1.13, 8.36], [8.59, 11.31, 7.29], [1.47, 5.57, 6.04], [7.66, 0.27, 11.1]], "Ta": [[8.68, 6.91, 8.46], [4.84, 0.35, 7.26], [8.05, 0.48, 5.59], [8.97, 3.63, 7.68], [2.81, 0.5, 9.77], [0.11, 1.27, 4.21], [7.25, 10.25, 0.91], [8.64, 5.97, 5.34], [5.5, 3.93, 1.77], [3.24, 6.21, 6.43], [6.45, 3.08, 5.08], [0.31, 9.6, 3.51], [4.14, 10.86, 1.71]]}}, "density": {"method": "The volume that VASP's r²SCAN+rVV10 gave after the learned potential's quench.", "known_error": "It was 4% from the measured density (root mean square) in 45 oxide glasses and dense films.", "g_per_cm3": 8.56}, "thermal_conductivity": {"method": "Calculated by the harmonic theory of Allen and Feldman, in r²SCAN+rVV10 without spin, by our plane-wave PAW DFT code. That relaxed the cell's atoms again at its volume, to 0.003 eV/Å, and found its force constants by perturbation theory, at 500 eV and Γ. They were interpolated to 4×4×4 wavevectors, with the long-ranged forces of the Born charges. A mode's diffusivity sums its couplings to the others by the heat flux, and we gave that sum's delta function a Gaussian's standard deviation of 0.89 meV, which is four spacings of the lower half of the modes. The modes have Bose–Einstein statistics, and the structure is frozen at every temperature. Anharmonicity, the long free paths of sound waves, any electrons' heat and a film's interfaces are left out.", "known_error": "It usually reads low, and it failed its check on films. For about 55 bulk oxide glasses at room temperature, it gave a median 0.8 of the measured value, and 0.65 to 1.1 for eight in ten. About a quarter of those were measured as diffusivities, which we multiplied by our own heat capacities. For 19 oxide and nitride films the median was 0.8 too, but that range was 0.5 to 1.6, and it predicted the changes between one laboratory's films no better than assuming none. In–Zn and In–Ga–Zn oxides read 0.45 to 0.75, and no oxide of Hf or Zr could be checked. Other temperatures are nearly unchecked, and the cold values can be much lower still, as Si₃N₄'s was at 100 K.", "at_300_k_w_per_m_k": 0.576, "along_x_y_and_z_at_300_k_w_per_m_k": [0.589, 0.534, 0.603], "by_temperature_w_per_m_k": {"100 K": 0.302, "150 K": 0.406, "200 K": 0.483, "250 K": 0.537, "300 K": 0.576, "400 K": 0.623, "500 K": 0.649, "600 K": 0.665}}, "dielectric_response": {"method": "Perturbation theory in r²SCAN+rVV10 by our DFT code, on a shifted 2×2×2 mesh, with the ions' part from the harmonic modes at Γ. One soft mode can dominate that part in a cell.", "known_error": "These weren't themselves checked against measurements. In 356 oxide cells both constants were a median 2% above those of a method in VASP, whose static constant erred by about 25% against measured oxides. That one was 1.6 to 1.8 times too high for five of nine films with much La or Zr, and only 0.4 to 0.6 of the four highest measured constants, those of Nb₂O₅, SrTa₂O₆, LaLuO₃ and a bismuth borate.", "electronic_dielectric_constant": 5.04, "static_dielectric_constant": 31.3, "mean_born_charges_e": {"Bi": 4.42, "O": -2.66, "Ta": 5.97}}, "run_times": ["r²SCAN+rVV10 relaxation, perturbation theory with a field and Allen–Feldman sums in our DFT code (98 atoms): 773 s on 16 vCPUs (AMD EPYC)."]}